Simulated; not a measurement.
{"formula": "CuSbS3", "space_group": "R-3", "property": "point defect", "of": {"defect": "Cu on Sb's site"}, "method": {"name": "DD-RSH-CAM supercell at one k-point, with the atoms held where r²SCAN+rVV10 left them after a search in PBEsol, and corrected for its size", "program": "VASP 6.6.1, with our DFT code for the band gap and the permittivities, our DFT code for the step to the valence-band top, and pydefect 0.10.1 for the correction", "known_error": "This sort of defect wasn't checked systematically, but donors' levels deeper than 0.1 eV were 0.4 eV from measured ones on average, and anion vacancies' 0.2 eV. Any check of this hybrid's levels against measurement, here or in the notes, used r²SCAN's step from the supercell's highest filled level to the valence-band top. None was repeated with the hybrid's own step, which is used here. That step is calculated in our DFT code, and is taken to be the same in VASP."}, "notes": ["Those differ slightly, which adds to the error of any difference between the runs, and can by itself fail a check.", "Each charge's spin was chosen at a k-point that splits degenerate levels, and in PBEsol unless another came close there, so a higher one may be the true one. Only the nearest neighbours are listed, so longer bonds may be left out.", "The remaining notes are on the crystal's structure and ground state.", "r²SCAN+rVV10 puts Cu's and Ag's filled d levels too high, so such a compound's gap is typically 0.6 to 1.1 eV too narrow, and can close."], "caution": "Some of these results are doubtful; see the notes after them.", "values": {"host_band_gap_eV": 1.11, "stable_charges": [0, -1], "further_charges_may_be_stable": true, "transition_levels": [{"charges": "0/-1", "above_valence_band_eV": 0.17, "below_conduction_band_eV": 0.94}]}, "structure": {"cell": {"a": 6.282, "c": 18.16}, "sites": [["Cu", "6c", 0, 0, 0.0752], ["Sb", "6c", 0, 0, 0.3345], ["S", "18f", 0.0033, 0.3522, 0.9168]], "relaxed_in": "r²SCAN+rVV10", "starting_structure": "a calculated one from the Alexandria database"}, "ground_state": {"method": "r²SCAN+rVV10", "program": "our DFT code", "energy_above_hull_meV_per_atom": 38, "magnetic_order": "none"}, "notes_on_the_results": {"notes": ["Charges from 0 to −4 were calculated, in a supercell of 60 atoms whose images lie 11.3 Å apart. There, at one mean-value k-point, away from Γ, VASP relaxed 15 defect structures with PBEsol, and then, with r²SCAN+rVV10, the best at each charge that the defect held. A relaxation stops, often at its first step in the second functional, once it is predicted to gain under 4 meV more in the first or 8 meV in the second, and that gain is counted. One that runs out of steps may have up to 50 meV left. The size correction (after Kumagai and Oba) uses a static permittivity of 7.3 to 18.4 by axis, from our DFT code's perturbation theory with r²SCAN. That functional gives this crystal a direct gap of only 0.34 eV, so the permittivity is a rough one, from a coarse k-mesh that avoids the points of high symmetry.", "VASP then ran DD-RSH-CAM on two of the defect's structures and on the perfect cell, with the atoms held. Those are the states that were stable in r²SCAN or might become so, with any other spin that lay lowest in PBEsol but that neither of the two could hold, and the hybrid hasn't tested any other charge. The valence-band top is the perfect cell's highest level, moved by DD-RSH-CAM's own step from its k-point to the true top, and the gap of 1.1 eV is DD-RSH-CAM's by our DFT code. These values leave out spin–orbit coupling, which narrows the ground state's gap by 0.02 eV. The step from the perfect cell's highest filled level to the valence-band top is 0.03 eV, by two DD-RSH-CAM runs in our DFT code on r²SCAN+rVV10's structures: the perfect supercell at its one k-point, and the crystal's own cell on a k-mesh. Having only one k-point shifts that level, usually downwards through the exact exchange, and counting the step from it cancels that error. DD-RSH-CAM's share of exact exchange falls from 100% at short range to 8% at long range, which is the inverse of the crystal's electronic permittivity, and is half way between at 0.4 Å. In our tests DD-RSH-CAM gives Cu₂O its measured gap, but makes those of CuCl, CuBr and CuI 0.5 to 0.8 eV too wide.", "As the Fermi level rises through the gap, the defect's charge goes from 0 to −1. (0/−1) lies 0.17 eV above the valence-band top and 0.94 eV below the conduction-band bottom. No positive state was found to be stable in the gap.", "At a charge of −1, with one unpaired electron and 46% of the atoms' spin on one Cu, it has 6 S at 2.37 to 2.52 Å, where Sb had 6 S at 2.54 Å. At a charge of 0, it has 6 S at 2.40 Å, where Sb had 6 S at 2.54 Å.", "At a charge of −1, DD-RSH-CAM leaves a force of 0.8 eV/Å, net of any in the perfect cell, on an atom, so that state might gain up to some tenths of an eV by relaxing.", "Where Cu has a partly filled d or f shell, its levels are less sure, since its structures and spins come from semilocal functionals, and a hybrid too can misplace such a shell. No run was made at a positive charge, since the search stops where PBEsol shows no level of the defect's own for more holes, so such a state isn't ruled out."]}, "run_times": {"this_property": ["Our DFT code, r²SCAN DFPT permittivity and Born charges with their ground state (10 atoms, 200 k-points, further k-points of its own for the field's response): 9 s on one H100 GPU.", "Our DFT code, RPA@r²SCAN dielectric matrix at one q-point with its ground state (10 atoms, 4 k-points, 863 empty bands, 150 eV screening cutoff): 12 s on 16 vCPUs (Intel Xeon).", "Our DFT code, DD-RSH-CAM single point (10 atoms, 81 k-points): 43 s on 16 vCPUs (AMD EPYC).", "Our DFT code, DD-RSH-CAM's screened stand-in single point with band energies (10 atoms, 81 k-points, bands at 2 k-points): 66 s on 16 vCPUs (AMD EPYC).", "Our DFT code, r²SCAN single point, 2 runs (10 atoms): 8 s (4×4×4 k-mesh) and 12 s (200 k-points) on 4 vCPUs (AMD EPYC).", "Our DFT code, r²SCAN single point with band energies (10 atoms, 100 k-points, bands at 112 k-points): 9 s on 16 vCPUs (AMD EPYC).", "Our DFT code, r²SCAN single point with band energies (10 atoms, 100 k-points, bands at 13 k-points): 15 s on 4 vCPUs (AMD EPYC).", "Our DFT code, HSE06 single point with band energies (10 atoms, 81 k-points, bands at 2 k-points): 77 s on 16 vCPUs (AMD EPYC).", "Our DFT code, HSE06 single point (10 atoms, 81 k-points): 57 s on 16 vCPUs (AMD EPYC).", "Our DFT code, r²SCAN single point with band energies (10 atoms, 98 k-points, bands at 4 k-points): 6 s on 4 vCPUs (AMD EPYC).", "Our DFT code, r²SCAN DFPT permittivity and Born charges with their ground state (10 atoms, 50 k-points): 2.4 min on 16 vCPUs (AMD EPYC).", "Our DFT code, r²SCAN DFPT Γ-point phonons with their ground state (10 atoms, 50 k-points): 8.3 min on 16 vCPUs (AMD EPYC).", "pydefect, finite-size charge corrections, 13 runs: 2 to 3 s each on 4 vCPUs (AMD EPYC), summing to 29 s.", "Our DFT code, DD-RSH-CAM single point of the perfect supercell for the step to the valence-band top (60 atoms, 1 k-point): 23 s on 16 vCPUs (Intel Xeon).", "Our DFT code, DD-RSH-CAM single point with band edges for the step to the valence-band top (10 atoms, 100 k-points): 58 s on 16 vCPUs (Intel Xeon).", "Its runs, timed or not, include those on the perfect crystal, and the semilocal search for the defect's structures."]}}